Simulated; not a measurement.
{"formula": "TmAu2In", "space_group": "Fm-3m", "property": "Bader charges", "method": {"name": "r²SCAN, with Bader's analysis of the density", "program": "our DFT code", "known_error": "In our tests on ten compounds of lanthanides with 4f in the core, our DFT code's charge on the lanthanide was 0.03 to 0.08 e higher than VASP's, and no other element's differed by more."}, "notes": ["A Bader charge is not an oxidation state: in a salt it's usually smaller, and in an alloy it also counts how the atoms share the space.", "Our own script averages the atoms' charges, and gives any maximum of the density on a bond between two like atoms of a non-metal or metalloid to those atoms.", "Electrons between the atoms, as in an electride, count as an atom's unless the density has a maximum there.", "The values leave out spin–orbit coupling.", "The remaining notes are on the crystal's structure and ground state.", "Tm is calculated as trivalent, with its 4f electrons held in the core, so their moment and levels are left out. Its PAW file is pslibrary's, regenerated with an added f projector that was set by agreement with VASP.", "The ground state's values with spin–orbit coupling are our DFT code's without it, plus the changes that VASP finds in r²SCAN, since our DFT code can't add it with our PAW files that hold 4f electrons in the core."], "values": {"mean_charges_e": {"Tm": 1.72, "Au": -1.09, "In": 0.46}, "mean_basin_volumes_Å3": {"Tm": 14.5, "Au": 24.2, "In": 18.5}}, "structure": {"cell": {"a": 6.879}, "sites": [["Tm", "4a", 0, 0, 0], ["Au", "8c", 0.25, 0.25, 0.25], ["In", "4b", 0.5, 0.5, 0.5]], "relaxed_in": "r²SCAN", "starting_structure": "a measured one from the Crystallography Open Database"}, "ground_state": {"method": "r²SCAN", "program": "our DFT code", "energy_above_hull_meV_per_atom": 0, "magnetic_order_without_4f_moments": "none"}, "run_times": {"this_property": ["Our DFT code, r²SCAN single point with Bader charges (4 atoms, 14×14×14 k-mesh): 13 s on 4 vCPUs (AMD EPYC)."]}}